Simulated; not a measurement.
{"formula": "MnH2P3O10·2H2O", "space_group": "P2/c", "property": "band gap and magnetic moments under pressure", "method": {"name": "r²SCAN+U+rVV10 (U = 1.7 eV on Mn), from cells of slightly less and more volume with the shape and atoms relaxed, at 0 K", "program": "dft", "known_error": "In our tests of r²SCAN on nine mostly stiff crystals without moments, the gap's dE/d ln V was on average 1.0 eV from the measured one and its dE/dP 7 meV per GPa, though a soft crystal's error per GPa can be many times that, and those tests say nothing of a magnet's slopes."}, "notes": ["Its molecules, chains or layers are only weakly bound to one another, so the modulus, and any slope per GPa, is rough.", "The remaining notes are on the crystal's structure and ground state.", "In our tests on oxides, the gap in r²SCAN with a U missed measured ones by 0.5 eV on average, and was about as often too wide as too narrow.", "r²SCAN+U+rVV10 can choose the wrong magnetic order, or give one to a crystal that really has none."], "caution": "Some of these results are doubtful; see the notes after them.", "values": {"gap_slope_with_pressure_meV_per_GPa": -40.9, "gap_slope_with_log_volume_eV": 1.23, "least_direct_gap_slope_with_log_volume_eV": null, "log_moment_slope_with_log_volume": 0.03, "hydrostatic_bulk_modulus_GPa": 30.0}, "structure": {"cell": {"a": 7.705, "b": 4.883, "c": 12.298, "beta": 97.25}, "sites": [["Mn", "2a", 0, 0, 0], ["H", "4g", 0.2926, 0.0704, 0.3562], ["H", "4g", 0.4989, 0.3705, 0.1376], ["H", "4g", 0.5181, 0.0492, 0.639], ["P", "2e", 0, 0.7529, 0.25], ["P", "4g", 0.2246, 0.4915, 0.0996], ["O", "4g", 0.0876, 0.0921, 0.846], ["O", "4g", 0.1406, 0.4512, 0.7104], ["O", "4g", 0.1439, 0.3207, 0.5097], ["O", "4g", 0.1986, 0.19, 0.0748], ["O", "4g", 0.4215, 0.45, 0.6275], ["O", "4g", 0.4131, 0.116, 0.3471]], "relaxed_in": "r²SCAN+U+rVV10 (U = 1.7 eV on Mn)", "starting_structure": "a calculated one from the Materials Project"}, "ground_state": {"method": "r²SCAN+U+rVV10", "program": "dft", "energy_above_hull_meV_per_atom": 20, "band_gap_eV": 1.87, "magnetic_order": "antiferromagnetic"}, "notes_on_the_results": {"notes": ["With 2% less and more volume (steps of 0.02 in ln V), and the shape and atoms relaxed, in the same magnetic order, the pressure changes by +0.62 and −0.58 GPa, which is a bulk modulus of 30.0 GPa. Each 1% of volume changes a by 0.48%, b by 0.27% and c by 0.25%, and the angles too.", "The r²SCAN+U+rVV10 gap changes by −27 meV when squeezed and by +22 meV when stretched, so dE/d ln V is 1.23 eV and dE/dP is −40.9 meV per GPa.", "The least direct gap changes by −29 meV when squeezed and by +19 meV when stretched. Those make no single slope. The squeezed side alone gives a dE/d ln V of 1.47 eV and the stretched side 0.97, and neither counts as a result.", "The integral of the spin density's size, which is 0.19 μB per atom, changes by −0.06% when squeezed and by +0.06% when stretched, so d ln m/d ln V is 0.03.", "Its elastic constants didn't settle whether the structure is mechanically stable, and these results are for it with its symmetry kept."]}, "run_times": {"this_property": ["r²SCAN+U+rVV10 relaxation in a fixed cell, 9 runs (44 atoms, 80 k-points, spin-polarised): from 54 s (1 step) to 4.4 min (10 steps) on 16 vCPUs (AMD EPYC), summing to 22 min.", "r²SCAN+U+rVV10 single point with band energies, 3 runs (44 atoms, 80 k-points, bands at 48 k-points, spin-polarised): 48 to 59 s each on 16 vCPUs (AMD EPYC), summing to 2.7 min.", "Together these used 6.7 vCPU-hours."]}}